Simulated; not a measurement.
{"material": "amorphous Ge₄₁As₂₁Se₃₈", "family": "selector and phase-change alloys", "design": {"base": "Ge", "second": "Se", "second_percent": 38, "third": "As", "third_percent": 21, "fourth": null, "fourth_percent": 0}, "nominal_atomic_percent": {"As": 21.0, "Ge": 41.0, "Se": 38.0}, "method": "One cell of this glass, which learned potentials quenched from the melt and DFT then relaxed. One cell's values scatter about the glass's. The melts were cooled under a load, which was chosen to bring six trial glasses near their measured densities. So fast a quench leaves more disorder than a real glass has, and the composition may really crystallise or unmix. VASP then calculated the cells in r²SCAN+rVV10 at one k-point, without spin. A cell counts as relaxed if no force is over 0.15 eV/Å. A learned potential proposes how the ions follow a strain or a field, and directions in which it slides are pinned. That can leave one cell's modulus a fifth too high. The moduli are Voigt's averages, an upper bound. Neighbours are counted within 0.4 Å of the sum of their covalent radii but not across four-membered rings, and their means are over the atoms. The mean bond length averages each kind of bond's median. The formation energy is from the elements' crystals and molecules, whose runs had their own cutoff and k-meshes, with no correction. The electrons' responses are plain r²SCAN's. The spectrum is of independent electrons on a finer mesh, with the empty bands raised by HSE06's shift. Tauc's line is fitted where α is 100,000 to 400,000 per cm. The index is at 1550 nm, from that spectrum alone. The index leaves out the defects' absorption, below the Tauc gap or under 0.25 eV in r²SCAN. A nearly gapless cell's index can be a fifth from the others'.", "check_against_measurements": {"summary": "Against measurements on chalcogenide films and glasses, this method's mean error, and its root-mean-square error in a change, were: density 3% low and 4% (32 cases, and 1 with no value); Young's modulus 14% low and 20% (32 cases); index 7% high and 11% (18 cases); dielectric constant κ 4% high and 24% (8 cases, and 2 with no value); Tauc gap 22% low and 29% (27 cases). Over amorphous materials of all sorts, they were 1% high and 2% for 50 bond lengths, and 1% high and 13% for 53 coordination numbers. Between like materials the Tauc gap did no better than predicting no change. There were too few cases to judge dielectric constant κ. No formation energy or thermal conductivity was compared.", "properties": {"density": {"bar": "met", "least_change_taken_as_resolved": "10%"}, "Young's modulus": {"bar": "missed, with an error in a change of 20%, against a bar of 13% and 44% for predicting no change", "least_change_taken_as_resolved": "22%"}, "refractive index": {"bar": "missed, with an error in a change of 11%, against a bar of 3.5% and 22% for predicting no change", "least_change_taken_as_resolved": "13%"}, "mean bond length": {"bar": "missed, with an error in a change of 2.7% among films, against a bar of 2% and 22% for predicting no change", "least_change_taken_as_resolved": "4%"}, "mean coordination number": {"bar": "missed, with an error in a change of 13% (15% among films), against a bar of 10% and 69% for predicting no change", "least_change_taken_as_resolved": "17%"}}, "failed": {"Tauc gap, between like materials": "an error in a change of 29%, against a bar of 9% and 24% for predicting no change"}}, "atoms_in_the_cell": {"As": 20, "Ge": 40, "Se": 37}, "density_g_per_cm3": 4.717, "youngs_modulus_gpa": 32.305, "mean_coordination": 3.052, "mean_bond_length_angstrom": 2.459, "formation_energy_ev_per_atom": -0.059, "static_dielectric_constant": 17.852, "refractive_index": 3.736, "tauc_gap_ev": 0.854, "bulk_modulus_gpa": 24.213, "shear_modulus_gpa": 12.642, "electronic_dielectric_constant": 11.42, "hse06_gap_between_levels_at_gamma_ev": 0.806, "failures": [], "structure_from_the_learned_potential": {"cubic_cell_side_angstrom": 13.785, "positions_angstrom": {"As": [[8.826, 6.553, 0.444], [1.211, 5.483, 12.399], [5.612, 2.277, 6.838], [11.984, 0.759, 1.294], [1.288, 13.311, 4.411], [4.799, 3.211, 10.531], [5.912, 4.92, 13.671], [7.897, 1.347, 7.058], [7.888, 8.685, 13.323], [1.791, 1.111, 6.325], [6.256, 9.755, 1.074], [5.429, 5.632, 2.237], [8.91, 10.991, 6.539], [4.133, 3.259, 12.896], [5.316, 1.461, 0.271], [11.616, 12.827, 3.0], [2.527, 8.037, 2.803], [6.057, 0.051, 12.21], [6.701, 1.699, 10.479], [7.284, 2.94, 0.51]], "Ge": [[10.207, 2.955, 3.969], [4.701, 7.823, 1.345], [1.831, 5.918, 4.054], [2.914, 2.295, 4.436], [7.733, 9.209, 2.955], [13.468, 0.187, 10.541], [9.23, 5.21, 3.975], [0.948, 11.059, 5.453], [3.426, 1.254, 10.018], [10.65, 7.635, 1.767], [13.461, 11.754, 7.569], [13.318, 11.298, 13.32], [3.932, 0.649, 7.599], [3.052, 9.806, 4.515], [12.517, 2.957, 4.727], [2.288, 8.057, 10.304], [12.767, 0.354, 4.761], [12.889, 4.658, 11.143], [12.912, 9.028, 10.324], [0.429, 9.256, 2.317], [8.843, 5.065, 10.933], [10.201, 4.967, 7.469], [8.53, 1.315, 4.641], [10.457, 13.288, 10.126], [8.0, 9.73, 9.808], [11.009, 6.295, 10.615], [9.16, 13.068, 3.321], [7.672, 6.578, 2.619], [6.134, 7.846, 11.84], [5.622, 12.547, 4.794], [3.105, 7.835, 7.158], [0.158, 4.313, 2.946], [1.539, 2.984, 12.848], [5.159, 1.281, 4.658], [13.568, 5.407, 0.588], [10.21, 13.626, 13.626], [8.115, 2.939, 12.024], [2.044, 4.685, 7.221], [7.519, 12.761, 7.526], [7.792, 11.284, 4.39]], "Se": [[6.784, 2.407, 3.434], [4.722, 8.431, 5.547], [2.493, 9.702, 8.356], [11.654, 4.545, 13.342], [1.242, 12.667, 9.066], [11.847, 13.415, 6.847], [0.151, 7.129, 9.345], [7.872, 12.344, 9.806], [10.504, 11.827, 12.117], [3.925, 13.147, 11.374], [4.111, 11.53, 3.26], [11.219, 6.568, 3.816], [6.862, 6.208, 10.2], [12.868, 7.924, 0.735], [9.927, 9.848, 2.143], [5.048, 12.187, 7.184], [5.587, 9.655, 10.485], [10.558, 7.08, 8.382], [12.362, 4.009, 6.873], [8.275, 5.306, 6.12], [3.756, 6.01, 8.483], [7.508, 9.307, 7.397], [0.521, 13.446, 12.754], [1.018, 6.851, 6.14], [10.115, 1.559, 11.895], [10.374, 2.529, 1.677], [1.338, 11.135, 1.335], [13.068, 9.69, 4.373], [3.608, 4.585, 5.115], [9.358, 3.535, 9.139], [0.869, 9.923, 11.574], [11.815, 10.45, 8.719], [1.776, 2.605, 2.33], [8.23, 13.172, 1.109], [11.016, 8.437, 11.654], [1.245, 2.278, 10.303], [3.974, 7.389, 12.912]]}}, "structure_relaxed_by_dft": {"cubic_cell_side_angstrom": 13.714, "positions_angstrom": {"As": [[8.795, 6.533, 0.35], [1.039, 5.584, 11.716], [5.657, 2.146, 6.901], [12.032, 0.68, 1.34], [1.302, 13.129, 4.691], [4.892, 3.102, 10.375], [5.993, 4.943, 13.559], [7.954, 1.266, 7.118], [7.721, 8.646, 13.162], [1.861, 1.059, 6.483], [6.131, 9.657, 1.047], [5.406, 5.575, 2.199], [8.967, 10.867, 6.473], [4.204, 3.349, 12.727], [5.267, 1.542, 0.315], [11.646, 12.67, 3.061], [2.51, 7.905, 2.729], [6.039, 0.002, 12.292], [6.762, 1.562, 10.497], [7.296, 2.957, 0.554]], "Ge": [[10.347, 2.93, 3.996], [4.589, 7.724, 1.285], [1.834, 5.772, 3.946], [2.95, 2.243, 4.494], [7.67, 9.139, 2.914], [13.294, 0.354, 10.524], [9.248, 5.157, 3.914], [1.011, 10.828, 5.771], [3.462, 1.124, 10.044], [10.627, 7.623, 1.66], [13.03, 11.803, 7.519], [13.243, 11.365, 13.376], [4.018, 0.473, 7.674], [3.065, 9.746, 4.368], [12.688, 2.985, 4.764], [1.961, 7.632, 10.354], [12.695, 0.366, 4.845], [12.669, 4.396, 10.936], [12.7, 9.164, 10.374], [0.426, 9.192, 2.35], [8.81, 5.004, 10.929], [10.072, 4.955, 7.444], [8.641, 1.302, 4.725], [10.443, 12.92, 10.047], [7.863, 9.469, 9.704], [10.983, 6.228, 10.51], [9.224, 13.01, 3.335], [7.674, 6.5, 2.541], [5.96, 7.753, 11.677], [5.636, 12.449, 4.734], [2.954, 7.932, 6.961], [0.187, 4.201, 2.746], [1.581, 3.228, 12.62], [5.221, 1.242, 4.679], [0.202, 5.755, 0.386], [10.221, 13.57, 13.59], [8.167, 2.868, 12.02], [1.94, 4.698, 7.207], [7.537, 12.587, 7.507], [7.817, 11.231, 4.364]], "Se": [[6.899, 2.343, 3.474], [4.718, 8.294, 5.453], [2.181, 9.994, 7.851], [11.987, 4.504, 13.343], [0.999, 12.679, 8.988], [11.562, 13.628, 6.928], [13.563, 7.44, 9.015], [7.897, 12.084, 9.805], [10.502, 11.673, 12.18], [3.872, 13.045, 11.559], [4.134, 11.533, 3.134], [11.218, 6.572, 3.719], [6.759, 6.057, 10.163], [12.767, 8.143, 0.586], [9.826, 9.814, 1.993], [5.098, 11.961, 7.131], [5.393, 9.494, 10.225], [10.222, 7.087, 8.389], [12.279, 4.167, 6.866], [8.195, 5.257, 6.028], [3.489, 6.228, 8.53], [7.487, 9.195, 7.247], [0.507, 13.542, 12.723], [0.957, 6.769, 6.005], [10.213, 1.618, 11.962], [10.396, 2.467, 1.705], [1.388, 11.104, 1.447], [13.081, 9.531, 4.49], [3.631, 4.549, 5.139], [9.221, 3.48, 9.082], [0.779, 9.968, 11.621], [11.383, 10.619, 8.928], [1.921, 2.451, 2.363], [8.243, 13.085, 1.148], [10.898, 8.32, 11.698], [1.323, 2.321, 10.207], [3.854, 7.237, 12.79]]}}, "run_times": ["melt and quench on a learned NEP in LAMMPS, and an anneal on PET-MAD-S 1.6, 6 runs (97 to 103 atoms): 974 to 1,254 s each on 4 vCPUs (AMD EPYC).", "r²SCAN+rVV10 relaxation in VASP, 6 runs (97 to 103 atoms): 666 to 1,485 s each on 16 vCPUs (AMD EPYC).", "r²SCAN response to a field in VASP, 3 runs (97 to 103 atoms): 2,319 to 3,628 s each on 16 vCPUs (AMD EPYC, Intel Xeon).", "r²SCAN+rVV10 force constants in VASP, 2 runs (97 to 103 atoms): 495 to 679 s each on 16 vCPUs (AMD EPYC, Intel Xeon).", "r²SCAN+rVV10 elastic constants in VASP, 6 runs (97 to 103 atoms): 626 to 1,518 s each on 16 vCPUs (AMD EPYC, Intel Xeon).", "HSE06 levels in VASP, 4 runs (97 to 103 atoms): 107 to 231 s each on 16 vCPUs (AMD EPYC, Intel Xeon).", "r²SCAN optical spectrum in VASP, 4 runs (97 to 103 atoms): 375 to 589 s each on 16 vCPUs (AMD EPYC).", "r²SCAN response to a field in VASP, with no result: 111 s on 16 vCPUs (AMD EPYC)."]}